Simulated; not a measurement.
{"material": "amorphous Zn₅₈In₂₄Ge₁₂Sn₆ oxide", "family": "amorphous oxide semiconductors", "design": {"base": "Zn", "second": "In", "second_percent": 24, "third": "Sn", "third_percent": 6, "fourth": "Ge", "fourth_percent": 12}, "nominal_atomic_percent": {"Ge": 5.22, "In": 10.43, "O": 56.52, "Sn": 2.61, "Zn": 25.22}, "method": "One cell of this glass, which learned potentials quenched from the melt and DFT then relaxed. One cell's values scatter about the glass's. Springs kept the hot anions from pairing. So fast a quench leaves more disorder than a real glass has, and the composition may really crystallise or unmix. VASP then calculated the cells in r²SCAN+rVV10 at one k-point, without spin. A cell counts as relaxed if no force is over 0.15 eV/Å. A learned potential proposes how the ions follow a strain or a field, and directions in which it slides are pinned. That can leave one cell's modulus a fifth too high. The moduli are Voigt's averages, an upper bound. Neighbours are counted within 1.32 times the cation's usual distance to its three nearest anions, and their means are over the cations. The mean bond length averages each kind of bond's median. The formation energy is from the elements' crystals and molecules, whose runs had their own cutoff and k-meshes, with no correction. The electrons' responses are plain r²SCAN's. ε∞ is from our DFT code, by perturbation theory on a 3×3×3 mesh, with the cells as VASP had relaxed them. The ions' part of κ is VASP's, with Born charges from a finite field at one k-point. The spectrum is VASP's, of independent electrons on a 3×3×3 mesh, with the empty bands raised by HSE06's shift. Tauc's line is fitted where α is 30,000 to 200,000 per cm, and no gap is given where it ends well below the cells' lowest transitions. The index is at 633 nm, from our DFT code's ε∞, with that spectrum's dispersion.", "check_against_measurements": {"summary": "Against measurements on dense films and bulk glasses of oxides and oxynitrides, this method's mean error, and its root-mean-square error in a change, were: density 1% low and 5% (45 cases); Young's modulus 18% low and 21% (29 cases); index 1% high and 3% (34 cases); dielectric constant κ 3% low and 37% (76 cases); Tauc gap 13% low and 23% (31 cases, and 1 with no value). Over amorphous materials of all sorts, they were 1% high and 2% for 50 bond lengths, and 1% high and 13% for 53 coordination numbers. No formation energy or thermal conductivity was compared. Those cases had ε∞ from VASP's finite field at one k-point, so the index and κ with our DFT code's ε∞ haven't been compared with measurements.", "properties": {"density": {"bar": "met", "least_change_taken_as_resolved": "12%"}, "Young's modulus": {"bar": "missed, with an error in a change of 21% (23% among films), against a bar of 11% and 64% for predicting no change", "least_change_taken_as_resolved": "26%"}, "refractive index": {"bar": "missed, with an error in a change of 4.1% among films, against a bar of 3.5% and 19% for predicting no change", "least_change_taken_as_resolved": "7%"}, "dielectric constant κ": {"bar": "missed, with an error in a change of 37% (45% among films), against a bar of 15% and 90% for predicting no change", "least_change_taken_as_resolved": "57%"}, "mean bond length": {"bar": "missed, with an error in a change of 2.7% among films, against a bar of 2% and 22% for predicting no change", "least_change_taken_as_resolved": "4%"}, "mean coordination number": {"bar": "missed, with an error in a change of 13% (15% among films), against a bar of 10% and 69% for predicting no change", "least_change_taken_as_resolved": "17%"}}}, "atoms_in_the_cell": {"Ge": 6, "In": 10, "O": 56, "Sn": 2, "Zn": 25}, "density_g_per_cm3": 5.771, "youngs_modulus_gpa": 84.597, "mean_coordination": 4.605, "mean_bond_length_angstrom": 2.02, "formation_energy_ev_per_atom": -1.641, "static_dielectric_constant": 13.332, "refractive_index": 2.094, "bulk_modulus_gpa": 87.234, "shear_modulus_gpa": 31.605, "electronic_dielectric_constant": 4.133, "hse06_gap_between_levels_at_gamma_ev": 2.332, "failures": [], "structure_from_the_learned_potential": {"cubic_cell_side_angstrom": 10.823, "positions_angstrom": {"Ge": [[8.424, 5.536, 3.804], [8.192, 2.303, 7.125], [8.887, 7.762, 6.616], [2.203, 1.581, 5.125], [0.837, 2.053, 10.486], [7.689, 4.396, 0.872]], "In": [[10.341, 4.68, 7.652], [7.26, 9.686, 0.729], [5.492, 3.83, 3.043], [10.773, 5.258, 0.599], [9.956, 0.477, 2.062], [2.932, 4.464, 5.668], [6.146, 7.655, 8.869], [1.19, 9.52, 6.932], [3.32, 0.448, 1.714], [5.818, 0.416, 9.067]], "O": [[4.668, 2.303, 1.655], [0.177, 7.834, 3.219], [1.487, 3.119, 4.813], [5.358, 9.454, 8.086], [7.776, 0.12, 9.85], [6.975, 8.837, 2.716], [8.225, 9.367, 6.992], [7.76, 0.74, 2.047], [1.489, 4.752, 7.122], [3.806, 4.483, 3.808], [0.919, 0.601, 5.865], [2.468, 9.386, 10.668], [1.097, 10.317, 1.966], [5.792, 10.53, 5.134], [6.071, 4.956, 1.262], [5.026, 7.695, 5.167], [6.283, 2.218, 4.039], [6.448, 1.971, 7.425], [7.503, 8.037, 10.306], [4.454, 2.0, 9.157], [4.029, 6.776, 1.963], [8.767, 5.322, 10.701], [7.009, 7.093, 7.088], [9.558, 6.722, 7.984], [2.163, 6.284, 4.801], [7.368, 2.876, 0.019], [6.79, 5.149, 4.327], [10.627, 0.592, 10.717], [1.089, 4.878, 2.201], [3.525, 2.045, 6.271], [3.873, 4.546, 9.865], [8.344, 4.015, 2.508], [0.088, 7.404, 10.728], [4.701, 4.831, 6.828], [0.568, 5.278, 9.43], [8.659, 6.528, 2.367], [2.265, 1.914, 0.652], [9.3, 1.487, 8.212], [10.602, 8.16, 6.098], [8.497, 1.688, 5.54], [8.471, 4.004, 7.365], [10.358, 3.085, 0.199], [2.428, 9.19, 5.127], [1.449, 2.553, 8.929], [3.943, 9.439, 2.569], [5.37, 10.723, 0.324], [9.419, 9.369, 1.225], [9.934, 5.036, 4.605], [10.748, 9.328, 8.888], [4.485, 7.511, 10.052], [10.123, 2.0, 3.407], [2.688, 10.455, 7.967], [2.303, 7.723, 7.712], [9.158, 10.196, 3.925], [8.459, 7.281, 4.883], [3.078, 0.857, 3.822]], "Sn": [[0.471, 9.396, 0.097], [9.068, 8.347, 3.084]], "Zn": [[6.237, 9.034, 6.311], [1.519, 9.155, 3.459], [4.045, 10.027, 4.497], [4.604, 5.846, 0.287], [3.168, 7.521, 5.908], [7.137, 10.654, 3.747], [5.271, 7.839, 3.19], [9.091, 10.304, 8.49], [0.22, 3.721, 3.478], [2.649, 5.768, 2.926], [8.168, 2.392, 3.665], [5.018, 3.517, 8.11], [0.299, 6.698, 4.811], [6.308, 1.557, 1.07], [10.054, 0.721, 5.05], [5.454, 1.615, 5.656], [2.262, 4.527, 8.867], [3.871, 2.918, 0.033], [2.824, 1.451, 8.13], [3.383, 8.926, 8.905], [8.855, 1.889, 10.096], [9.09, 7.138, 9.956], [5.941, 5.985, 5.849], [0.74, 7.18, 8.726], [3.661, 8.372, 0.919]]}}, "structure_relaxed_by_dft": {"cubic_cell_side_angstrom": 10.778, "positions_angstrom": {"Ge": [[8.402, 5.512, 3.787], [8.147, 2.323, 7.104], [8.859, 7.712, 6.588], [2.169, 1.58, 5.108], [0.797, 2.08, 10.449], [7.655, 4.38, 0.841]], "In": [[10.314, 4.625, 7.679], [7.219, 9.641, 0.713], [5.48, 3.794, 3.027], [10.687, 5.283, 0.639], [9.909, 0.483, 2.033], [2.93, 4.433, 5.671], [6.108, 7.574, 8.822], [1.19, 9.474, 6.909], [3.286, 0.441, 1.687], [5.752, 0.403, 9.021]], "O": [[4.627, 2.285, 1.664], [0.191, 7.79, 3.185], [1.45, 3.123, 4.828], [5.35, 9.382, 8.055], [7.713, 0.111, 9.782], [6.939, 8.798, 2.701], [8.197, 9.331, 6.946], [7.73, 0.737, 1.99], [1.493, 4.762, 7.116], [3.792, 4.417, 3.807], [0.898, 0.605, 5.886], [2.476, 9.393, 10.617], [1.091, 10.292, 1.94], [5.759, 10.496, 5.123], [6.048, 4.945, 1.278], [5.033, 7.657, 5.166], [6.269, 2.162, 4.0], [6.404, 1.984, 7.411], [7.437, 7.973, 10.278], [4.402, 1.975, 9.136], [4.018, 6.746, 1.969], [8.716, 5.304, 10.6], [7.028, 7.025, 7.07], [9.567, 6.691, 7.959], [2.178, 6.248, 4.785], [7.284, 2.878, 10.744], [6.771, 5.092, 4.31], [10.562, 0.597, 10.65], [1.111, 4.842, 2.171], [3.504, 2.072, 6.24], [3.917, 4.526, 9.812], [8.322, 3.989, 2.474], [0.102, 7.386, 10.683], [4.685, 4.832, 6.84], [0.591, 5.224, 9.446], [8.657, 6.483, 2.325], [2.228, 1.934, 0.655], [9.273, 1.518, 8.189], [10.555, 8.138, 6.046], [8.46, 1.685, 5.526], [8.426, 4.029, 7.327], [10.267, 3.082, 0.256], [2.408, 9.141, 5.116], [1.39, 2.568, 8.877], [3.868, 9.381, 2.585], [5.305, 10.657, 0.333], [9.375, 9.322, 1.193], [9.906, 4.998, 4.588], [10.718, 9.317, 8.826], [4.45, 7.466, 10.009], [10.106, 1.976, 3.394], [2.73, 10.429, 7.879], [2.31, 7.694, 7.694], [9.104, 10.159, 3.894], [8.422, 7.237, 4.838], [3.038, 0.848, 3.801]], "Sn": [[0.476, 9.374, 0.077], [9.04, 8.314, 3.05]], "Zn": [[6.235, 8.998, 6.275], [1.562, 9.095, 3.406], [4.016, 9.995, 4.512], [4.593, 5.821, 0.308], [3.176, 7.48, 5.895], [7.083, 10.644, 3.714], [5.244, 7.813, 3.189], [9.057, 10.286, 8.432], [0.234, 3.698, 3.448], [2.651, 5.726, 2.923], [8.164, 2.398, 3.663], [5.025, 3.511, 8.126], [0.319, 6.662, 4.795], [6.262, 1.554, 1.049], [10.006, 0.69, 5.037], [5.415, 1.62, 5.638], [2.298, 4.539, 8.843], [3.843, 2.91, 0.044], [2.766, 1.467, 8.098], [3.397, 8.912, 8.863], [8.791, 1.868, 10.075], [9.053, 7.143, 9.884], [5.938, 5.935, 5.833], [0.78, 7.115, 8.708], [3.67, 8.345, 0.901]]}}, "run_times": ["r²SCAN response to a field in our DFT code, 4 runs (99 to 103 atoms): 27 to 32 s each on one H100."]}